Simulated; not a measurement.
{"formula": "C9H12Cu2N8O3", "space_group": "P-1", "property": "magnetic ground state among collinear orders", "method": {"name": "r²SCAN+rVV10", "program": "dft", "known_error": "On insulators without a U in our tests, it told rightly whether a magnet has a net moment or is an antiferromagnet in 124 of 135, missed measured ordered moments by 0.4 μB on average, and gave an order to 9 of 22 that really have none. Its competing phases and elements may have used any of our builds. Put on one zero, their energies agreed within 0.13 meV per atom in nine of ten, but about one magnetic run in fifty ended in another state."}, "notes": ["The moments are spins alone, and a site's is that within a sphere whose radius is about 0.4 of its atom's shortest bond.", "A label such as Cu1 counts that element's sites, in the structure's order.", "r²SCAN binds monovalent Cu in oxides too weakly against divalent Cu and the metal, by about 0.1 eV for each Cu atom in our test against measurement. So it makes Cu₂O unstable against CuO and Cu, though the real one is stable.", "Without a U, the gap in r²SCAN+rVV10 of a compound with moments on an open d shell can be several times too narrow."], "caution": "Some of these results are doubtful; see the notes after them.", "values": {"magnetic_order": "ferrimagnetic", "kind_of_order_is_decided_in_this_method": true, "net_moment_μB_per_formula_unit": 0.0, "site_moments_μB": {"Cu1": 0.66, "Cu2": -0.66, "O1": 0.04, "O2": -0.04, "N1": 0.04, "N7": -0.04}, "list_of_orders": [{"order": "spins opposed in none of the Cu2–Cu2 pairs at 3.38 Å, all of the Cu1–Cu2 pairs at 3.47 Å, all of the Cu1–Cu1 pairs at 3.55 Å, none of the Cu1–Cu2 pairs at 5.99 Å and none at 7.67 Å", "energy_meV_per_magnetic_atom": -4.1}, {"order": "spins opposed in none of the Cu2–Cu2 pairs at 3.38 Å, all of the Cu1–Cu2 pairs at 3.47 Å, all of the Cu1–Cu1 pairs at 3.55 Å, all of the Cu1–Cu2 pairs at 5.99 Å and all at 7.67 Å", "energy_meV_per_magnetic_atom": -4.1}, {"order": "spins opposed in none of the Cu2–Cu2 pairs at 3.38 Å, all of the Cu1–Cu2 pairs at 3.47 Å, none of the Cu1–Cu1 pairs at 3.55 Å, all of the Cu1–Cu2 pairs at 5.99 Å and none at 7.67 Å", "energy_meV_per_magnetic_atom": -4.1}, {"order": "the ground state's order (spins opposed in none of the Cu2–Cu2 pairs at 3.38 Å, all of the Cu1–Cu2 pairs at 3.47 Å, none of the Cu1–Cu1 pairs at 3.55 Å, all of the Cu1–Cu2 pairs at 5.99 Å and all at 7.67 Å)", "energy_meV_per_magnetic_atom": -4.0}, {"order": "spins opposed in all of the Cu2–Cu2 pairs at 3.38 Å, all of the Cu1–Cu2 pairs at 3.47 Å, all of the Cu1–Cu1 pairs at 3.55 Å, none of the Cu1–Cu2 pairs at 5.99 Å and none at 7.67 Å", "energy_meV_per_magnetic_atom": -3.8}, {"order": "parallel spins", "energy_meV_per_magnetic_atom": 0}]}, "structure": {"cell": {"a": 7.957, "b": 8.503, "c": 10.562, "alpha": 75.62, "beta": 77.94, "gamma": 76.3}, "sites": [["Cu", "2i", 0.0175, 0.1275, 0.3394], ["Cu", "2i", 0.4193, 0.9771, 0.1619], ["C", "2i", -0.002, 0.7585, 0.1411], ["C", "2i", 0.0866, 0.8662, 0.1873], ["C", "2i", 0.1663, 0.577, 0.8846], ["C", "2i", 0.2061, 0.3654, 0.3428], ["C", "2i", 0.3249, 0.8191, 0.4768], ["C", "2i", 0.342, 0.2132, 0.3186], ["C", "2i", 0.3411, 0.318, 0.9318], ["C", "2i", 0.427, 0.3485, 0.6075], ["C", "2i", 0.5039, 0.2524, 0.2226], ["O", "2i", 0.0097, 0.9199, 0.2903], ["O", "2i", 0.2298, 0.897, 0.1179], ["O", "2i", 0.261, 0.1203, 0.2635], ["N", "2i", 0.0487, 0.3054, 0.4214], ["N", "2i", 0.0746, 0.6943, 0.8343], ["N", "2i", 0.2151, 0.8799, 0.5528], ["N", "2i", 0.2699, 0.462, 0.953], ["N", "2i", 0.3013, 0.4527, 0.6114], ["N", "2i", 0.4122, 0.1809, 0.9289], ["N", "2i", 0.3989, 0.9029, 0.8189], ["N", "2i", 0.4397, 0.7739, 0.3809], ["H", "2i", 0.0623, 0.6046, 0.5828], ["H", "2i", 0.0623, 0.256, 0.5181], ["H", "2i", 0.0999, 0.2911, 0.7803], ["H", "2i", 0.0668, 0.1667, 0.942], ["H", "2i", 0.0942, 0.6592, 0.1044], ["H", "2i", 0.1718, 0.4368, 0.2475], ["H", "2i", 0.2527, 0.4425, 0.3917], ["H", "2i", 0.3188, 0.9703, 0.7524], ["H", "2i", 0.3212, 0.8795, 0.9089], ["H", "2i", 0.3803, 0.1396, 0.414], ["H", "2i", 0.415, 0.6962, 0.7329], ["H", "2i", 0.4652, 0.3416, 0.1348]], "relaxed_in": "r²SCAN+rVV10", "starting_structure": "a measured one from the Crystallography Open Database"}, "ground_state": {"method": "r²SCAN+rVV10", "program": "dft", "energy_above_hull_meV_per_atom": 250}, "notes_on_the_results": {"notes": ["By their coarse meshes of k-points, the list's energies can be several meV off.", "Its volume ends 8% smaller than in the measured structure from which it began. The calculation leaves out thermal and zero-point expansion.", "Its opposed Cu moments are equal, as in an antiferromagnet, and it counts as ferrimagnetic only because no symmetry relates their sites. Spins are parallel out to 3.35 Å, and opposed in all of the Cu1–Cu2 pairs at 3.48 Å and in none of the Cu1–Cu1 pairs at 3.54 Å.", "No state is clearly lower than this one, of those found from 35 collinear starts. The list's distances and energies, per Cu, are from rougher runs with fewer k-points, on the structure relaxed from parallel spins. With the two compared states relaxed and with the full k-points, this state lies 5.8 meV per Cu below parallel spins. The list leaves out further states, from −4.1 up."]}}